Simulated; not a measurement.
{"formula": "C8H10CdK2N2", "space_group": "C2/c", "property": "orbital make-up of the electronic states", "method": {"name": "r²SCAN+rVV10, with Löwdin's projections of the states", "program": "our DFT code", "known_error": "In our tests on 61 crystals, our DFT code and VASP agreed within 0.05 eV on a centre and 1 point on a share nine times in ten, but another choice of orbitals often changes a share by 10 to 60% of itself, and typically moves a centre by 0.1 eV, or by 0.3 for an early metal's d and 0.7 for a metal's p."}, "notes": ["Our DFT code projects the states on free atoms' orbitals, made orthogonal by Löwdin's method, and our own script averages over energy, so counts and shares are approximate.", "A shell's centre is the mean energy of the middle 80% of its filled states, over all its element's atoms, and its marks are the means around their 10% and 90% points. Its count includes its share of the bonds, so a formally empty shell has one too.", "What a shell has below the lowest energy that is counted, as in the 2s bands of N, O and F, is left out, so its count can be short.", "In our tests against measurement (in arXiv:1505.05245 and arXiv:2007.11150), r²SCAN put the d states of Zn and Cd 1.6 to 3.2 eV too high.", "Energies are from the valence-band top, and states are counted down to −12 eV, or −17 for K 3p and Cd 4d. A shell may have gaps between its marks, so its centre is a mean and needn't be a level. Weight in a distant band can pull a mark far out, and the centre too.", "The shares of the highest filled and the lowest empty state are means over any states that are degenerate with them. Those within 0.3 eV can differ, since a flatter band nearby can outweigh that state.", "The rest of the states lies in shells that aren't named, such as most elements' outer s, or in no orbital, as between the atoms. Most metals' empty p shells aren't projected on, so their neighbours' counts and shares take in part of that weight.", "The remaining notes are on the crystal's structure and ground state.", "The gap in r²SCAN+rVV10 is typically 20 to 30% too narrow, by our tests."], "caution": "The crystal's structure or ground state is in some doubt; see the notes after the results.", "values": {"filled_shells": {"K 3p": {"electrons_per_atom": 6.0, "centre_eV": -11.4, "lower_mark_eV": -11.5, "upper_mark_eV": -11.3}, "Cd 4d": {"electrons_per_atom": 9.9, "centre_eV": -6.14, "lower_mark_eV": -6.7, "upper_mark_eV": -4.5}, "C 2p": {"electrons_per_atom": 3.1, "centre_eV": -1.76, "lower_mark_eV": -7.1, "upper_mark_eV": -0.4}, "N 2p": {"electrons_per_atom": 4.4, "centre_eV": -3.83, "lower_mark_eV": -5.8, "upper_mark_eV": -0.7}, "H 1s": {"electrons_per_atom": 0.5, "centre_eV": -6.29, "lower_mark_eV": -7.5, "upper_mark_eV": -4.7}}, "shares_within_0.3_eV_of_the_valence_band_top_percent": {"C 2p": 89, "N 2p": 3, "Cd 4d": 2, "the rest": 5}, "shares_within_0.3_eV_of_the_conduction_band_bottom_percent": {"C 2p": 67, "H 1s": 6, "N 2p": 1, "Cd 4d": 1, "the rest": 26}, "shares_of_the_highest_filled_state_percent": {"C 2p": 91, "N 2p": 3, "Cd 4d": 1, "the rest": 4}, "shares_of_the_lowest_empty_state_percent": {"C 2p": 66, "H 1s": 4, "Cd 4d": 1, "the rest": 29}}, "structure": {"cell": {"a": 14.864, "b": 12.372, "c": 7.214, "beta": 111.24}, "sites": [["K", "4c", 0.25, 0.25, 0], ["K", "4e", 0, 0.1158, 0.25], ["Cd", "4e", 0, 0.8198, 0.25], ["C", "8f", 0.0851, 0.2726, 0.6036], ["C", "8f", 0.1069, 0.0805, 0.9813], ["C", "8f", 0.137, 0.3076, 0.5188], ["C", "8f", 0.1671, 0.0255, 0.1066], ["N", "8f", 0.117, 0.4185, 0.0348], ["H", "8f", 0.0577, 0.387, 0.0539], ["H", "8f", 0.1002, 0.4173, 0.8848], ["H", "8f", 0.1187, 0.4982, 0.0711], ["H", "8f", 0.1819, 0.3382, 0.4436], ["H", "8f", 0.2186, 0.0229, 0.7182]], "relaxed_in": "r²SCAN+rVV10", "starting_structure": "a measured one from the Crystallography Open Database"}, "ground_state": {"method": "r²SCAN+rVV10", "program": "our DFT code", "energy_above_hull_meV_per_atom": 421, "magnetic_order": "none"}, "notes_on_the_results": {"notes": ["The highest energy at which K 3p holds most of the states is −11.21 eV, and the next band begins 3.55 eV above that.", "The remaining notes are on the crystal's structure and ground state.", "Its volume ends 7% smaller than in the measured structure from which it began."]}, "run_times": {"this_property": ["Our DFT code, r²SCAN+rVV10 single point with density of states (46 atoms, 36 k-points, 324-point k-mesh for the density of states): 74 s on 16 vCPUs (AMD EPYC)."]}}